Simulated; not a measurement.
{"reaction": "SnCl4(C2H4) → SnCl4 + C2H4", "what": "Loss of C2H4 from tetrachloro(ethylene)tin as a neutral molecule, in the gas", "ligands": {"C2H4": "ethylene"}, "about": "Each species is calculated as one uncharged molecule in vacuum, in its lowest form found, whatever its form in a real solid, liquid or vapour. Molecules are chosen to fill series, and some have never been made.", "series": ["Loss of C2H4 from MCl4(C2H4) as a neutral molecule, in the gas", "Loss of L from SnCl4L as a neutral molecule, in the gas"], "method": {"program": "The DFT code, in Gaussian basis sets, with all electrons and scalar relativity (X2C).", "structures": "Shapes, conformers and spins were searched with the learned potential OrbMol-v2. The lowest few of each spin were then relaxed in PBE0-D3(BJ), which also gave the harmonic vibrations. That used x2c-TZVPPall on C and H, and the energies' basis on other atoms.", "energies": "Single points on those structures, each with a search for lower electronic states, in x2c-TZVPPall (quadruple zeta from K on) with added diffuse functions, and with no counterpoise correction. Open shells are unrestricted, and so is a singlet where that lowers it. Each species has the spin that is lowest in ωB97M-V, which is the main method. ωB97M(2) is a double hybrid.", "CCSD(T)": "On restricted Hartree–Fock orbitals, in x2c-TZVPPall, plus MP2's change on going to x2c-QZVPPall with added diffuse functions. Hf to Hg instead have cc-pwCVTZ-PP and cc-pwCVQZ-PP, with core potentials. The valence is correlated, with any shells just under it, and the rest is frozen. It isn't extrapolated to a complete basis.", "thermal_terms": "An ideal gas at 1 bar, of rigid rotors with PBE0-D3(BJ)'s unscaled harmonic vibrations. The entropy of modes under about 100 cm⁻¹ is damped by Grimme's formula. Only one conformer counts, so entropies and free energies of floppy molecules are rough. All the methods share these terms, and the spin–orbit shift.", "charges_and_bond_orders": "Intrinsic charges and spin populations come from the DFT code's own form of intrinsic atomic orbitals, and bond orders are Wiberg–Mayer indices in similar orbitals.", "spin_orbit_coupling": "Its shift is that of self-consistent two-component PBE0, in a triple-zeta basis with spin–orbit core potentials on heavy atoms. A light degenerate radical has its first-order lowering instead, and a free F, Cl or Br atom has its hydride's shift plus that lowering (an atom's from the DFT code's built-in PBE atom)."}, "check_against_measurements": "This reaction counts as unchecked, as the check had too few cases like it. On 25 measured binding enthalpies of neutral ligands (mostly CO on transition metals, and amines and ethers on group 13), ωB97M-V is off by a mean of 13 kJ/mol (12%), and misses the marks that were set beforehand.", "check_of_the_search": "Of 139 random reactions that were searched again, with 2.5 times the effort and other random starts, 0 of 263 species and 2 of 32 saddles came out over 4 kJ/mol lower. The largest fall in a barrier was 41 kJ/mol (13%). The reaction enthalpies moved by a mean of 0.1 kJ/mol (0.04%). That leaves out 1 whose repeat hadn't ended.", "products_less_reactants": {"enthalpy_at_298_K_kJ_per_mol": {"ωB97M-V": 10.0, "PBE0-D3(BJ)": 10.1, "r²SCAN-D4": 8.5, "ωB97M(2)": 8.0, "CCSD(T)": 8.4}, "agreement": "The 5 values agree on its sign. They span 2 kJ/mol, or 20% of ωB97M-V's.", "its_parts_kJ_per_mol": {"ωB97M-V electronic energy": 15.3, "spin–orbit shift": 0.0, "PBE0-D3(BJ) zero-point energy": -2.9, "heating to 298 K": -2.4}, "PBE0-D3(BJ)_entropy_at_298_K_J_per_mol_K": 106, "ωB97M-V_Gibbs_energy_at_1_bar_kJ_per_mol": {"298 K": -22, "500 K": -46, "700 K": -71}, "D3(BJ)_dispersion's_part_of_PBE0's_value_kJ_per_mol": 12.2}, "the_broken_bond_in_PBE0-D3(BJ)": {"ligand": "C2H4", "binds": "not bonded to the centre", "distances_Å": {"Sn–C": [3.814, 3.819]}, "sum_of_those_bonds'_orders": 0.0, "ligand's_intrinsic_charge_e": 0.0, "ligand's_Bader_charge_e": 0.01, "electronic_energy_to_part_the_unrelaxed_fragments_kJ_per_mol": 17, "their_relaxation_afterwards_kJ_per_mol": {"the rest": -1, "the ligand": 0}}, "ceilings_on_the_rate": {"method": "A rough ceiling, as no path was searched: the equilibrium constant, times the rate at which the two products would rejoin if every collision of hard spheres 5 Å across did so, and at most kT/h. A barrier to rejoining, a change of spin or the need to line up makes the real rate lower, perhaps by powers of ten. It's the forward rate alone, in the high-pressure limit, so a small molecule at a reactor's pressure can be far slower, and a surface far faster. The rates aren't checked against measurements, and an error of 10 kJ/mol changes one 8-fold at 300 °C. The methods share their entropies, whose error can be tenfold too, and isn't in the spread.", "200 °C": "In every method it's at the cap that kT/h sets, 10^13.0 per s, so the energies don't limit it.", "300 °C": "In every method it's at the cap that kT/h sets, 10^13.1 per s, so the energies don't limit it.", "400 °C": "In every method it's at the cap that kT/h sets, 10^13.1 per s, so the energies don't limit it."}, "species": [{"species": "SnCl4(C2H4)", "name": "tetrachloro(ethylene)tin", "formula": "C2H4Cl4Sn", "spin": "singlet", "starts_relaxed": {"by the learned potential": 48, "by DFT, until clearly higher": 3}, "in_PBE0-D3(BJ)": {"bonds_to_the_centre": [{"ligand": "Cl", "count": 4, "distances_Å": {"Sn–Cl": 2.29}, "bond_order": 0.85, "relaxed_force_constant_N_per_m": 248, "ligand's_intrinsic_charge_e": -0.32}, {"ligand": "C2H4", "count": 1, "binds": "not bonded to the centre", "distances_Å": {"Sn–C": [3.814, 3.819]}, "sum_of_those_bonds'_orders": 0.0, "ligand's_intrinsic_charge_e": 0.0}], "angles_degrees": {"Cl–Sn–Cl": [107, 111, 112]}, "centre's_charge_e": {"intrinsic": 1.3, "Bader": 2.08}, "dipole_moment_D": 0.77, "highest_filled_level_eV": -8.1, "orbital_gap_eV": 4.98, "zero_point_energy_kJ_per_mol": 149.8, "entropy_at_298_K_J_per_mol_K": 477, "strongest_harmonic_infrared_bands_[cm⁻¹,km/mol]": [[125, 30], [400, 188], [990, 136], [1466, 10], [3254, 8]], "atoms_Å": "Sn 0.000 0.000 0.000; Cl 0.384 -0.558 2.187; Cl 1.939 0.051 -1.216; Cl -1.551 -1.389 -0.959; Cl -0.877 2.121 -0.021; C 1.027 -3.635 0.561; C 1.600 -3.408 -0.611; H -0.041 -3.796 0.650; H 1.603 -3.668 1.478; H 1.023 -3.374 -1.528; H 2.667 -3.246 -0.701"}}, {"species": "SnCl4", "name": "tin tetrachloride", "formula": "Cl4Sn", "spin": "singlet", "starts_relaxed": {"by the learned potential": 16, "by DFT, until clearly higher": 3}, "in_PBE0-D3(BJ)": {"bonds_to_the_centre": [{"ligand": "Cl", "count": 4, "distances_Å": {"Sn–Cl": 2.289}, "bond_order": 0.85, "relaxed_force_constant_N_per_m": 251, "ligand's_intrinsic_charge_e": -0.33}], "angles_degrees": {"Cl–Sn–Cl": [109, 110]}, "centre's_charge_e": {"intrinsic": 1.31, "Bader": 2.07}, "dipole_moment_D": 0.0, "highest_filled_level_eV": -9.78, "orbital_gap_eV": 6.59, "zero_point_energy_kJ_per_mol": 12.7, "entropy_at_298_K_J_per_mol_K": 364, "strongest_harmonic_infrared_bands_[cm⁻¹,km/mol]": [[123, 30], [403, 194]], "atoms_Å": "Sn 0.000 0.000 0.000; Cl -1.517 -1.010 -1.386; Cl 2.059 0.006 -1.000; Cl -0.657 2.154 0.410; Cl 0.115 -1.151 1.976"}}, {"species": "C2H4", "name": "ethylene", "formula": "C2H4", "smiles": "C=C", "spin": "singlet"}], "notes_on_the_results": {"remarks": ["In the lowest form found, C2H4 is only loosely held, over 1.3 times the sum of the covalent radii from the centre."]}, "run_times": ["search over shapes, conformers and spins, with the learned potential OrbMol-v2, 3 runs (5 to 11 atoms): 14 to 95 s each on 4 vCPUs (AMD EPYC).", "PBE0-D3(BJ) relaxations and vibrations, in the DFT code (11 atoms): 219 s on 8 vCPUs (AMD EPYC).", "single points in four functionals, with PBE0's charges and bond orders, in the DFT code (11 atoms): 93 s on 8 vCPUs (AMD EPYC).", "PBE0-D3(BJ) relaxations and vibrations, in the DFT code, 2 runs (5 to 6 atoms): 10 to 192 s each on 4 vCPUs (AMD EPYC).", "single points in four functionals, with PBE0's charges and bond orders, in the DFT code, 2 runs (5 to 6 atoms): 17 to 29 s each on 4 vCPUs (AMD EPYC).", "PBE0 single points without and with spin–orbit coupling, in the DFT code, 3 runs (5 to 11 atoms): 3 to 23 s each on 4 vCPUs (AMD EPYC).", "CCSD(T) in a triple-zeta basis, and MP2 in a quadruple-zeta one, in the DFT code (11 atoms): 112 s on 16 vCPUs (AMD EPYC).", "CCSD(T) in a triple-zeta basis, and MP2 in a quadruple-zeta one, in the DFT code (5 atoms): 21 s on 8 vCPUs (AMD EPYC).", "CCSD(T) in a triple-zeta basis, and MP2 in a quadruple-zeta one, in the DFT code (6 atoms): 5 s on 4 vCPUs (AMD EPYC).", "PBE0-D3(BJ) single points of the two unrelaxed fragments, in the DFT code (5 atoms): 13 s on 4 vCPUs (AMD EPYC)."]}